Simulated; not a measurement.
{"formula": "Sc2CoGe2", "space_group": "C2/m", "property": "orbital make-up of the electronic states", "method": {"name": "r²SCAN, with Löwdin's projections of the states", "program": "our DFT code", "known_error": "In our tests on 61 crystals, our DFT code and VASP agreed within 0.05 eV on a centre and 1 point on a share nine times in ten, but another choice of orbitals often changes a share by 10 to 60% of itself, and typically moves a centre by 0.1 eV, or by 0.3 for an early metal's d and 0.7 for a metal's p."}, "notes": ["Our DFT code projects the states on free atoms' orbitals, made orthogonal by Löwdin's method, and our own script averages over energy, so counts and shares are approximate.", "A shell's centre is the mean energy of the middle 80% of its filled states, over all its element's atoms, and its marks are the means around their 10% and 90% points. Its count includes its share of the bonds, so a formally empty shell has one too.", "Energies are from the Fermi level, and states are counted down to −12 eV, or −17 for Sc 3d, Ge 4s and Ge 4p. A shell may have gaps between its marks, so its centre is a mean and needn't be a level. Weight in a distant band can pull a mark far out, and the centre too.", "Densities of states are of both spins, and are converged to about 5%, except beside narrow peaks and in dips. Those at the Fermi level are averaged over about 0.1 eV, so beside a steep edge they take in its tail.", "The rest of the states lies in shells that aren't named, such as most elements' outer s, or in no orbital, as between the atoms. Most metals' empty p shells aren't projected on, so their neighbours' counts and shares take in part of that weight.", "The d shell of Sc is wide enough to take in part of the neighbours' states, so its weight in the filled states and at the Fermi level can be too high.", "The remaining notes are on the crystal's structure and ground state.", "r²SCAN puts the magnetic metals Cr, Fe and Co too low in energy beside many of their compounds, so one that has been made can seem unstable, most of all where that element is among its competing phases.", "r²SCAN can give a metal moments that are too large, or that the real one lacks, and can choose the wrong order."], "values": {"filled_shells": {"Sc 3d": {"electrons_per_atom": 1.9, "centre_eV": -2.0, "lower_mark_eV": -6.3, "upper_mark_eV": -0.3}, "Co 3d": {"electrons_per_atom": 7.9, "centre_eV": -1.95, "lower_mark_eV": -3.6, "upper_mark_eV": -0.7}, "Ge 4s": {"electrons_per_atom": 1.4, "centre_eV": -9.16, "lower_mark_eV": -10.8, "upper_mark_eV": -5.5}, "Ge 4p": {"electrons_per_atom": 3.2, "centre_eV": -3.19, "lower_mark_eV": -5.9, "upper_mark_eV": -1.2}}, "states_at_the_fermi_level_per_eV_per_atom": 0.57, "mean_states_per_eV_per_atom_in_ranges_from_the_fermi_level": {"−1.5 to 0 eV": 0.79, "−0.3 to 0 eV": 0.52, "0 to 0.3 eV": 0.54, "0 to 1.5 eV": 0.6}, "shares_at_the_fermi_level_percent": {"Sc 3d": 58, "Co 3d": 23, "Ge 4p": 11, "Ge 4s": 1, "the rest": 6}, "states_at_the_fermi_level_per_eV_per_atom_of_its_element": {"Sc 3d": 0.83, "Co 3d": 0.65, "Ge 4s": 0.013, "Ge 4p": 0.16}}, "structure": {"cell": {"a": 9.941, "b": 4.045, "c": 9.596, "beta": 118.3}, "sites": [["Sc", "4i", 0.0066, 0, 0.333], ["Sc", "4i", 0.1815, 0, 0.1046], ["Co", "4i", 0.2756, 0, 0.6312], ["Ge", "4i", 0.3514, 0, 0.4261], ["Ge", "4i", 0.4808, 0, 0.1257]], "relaxed_in": "r²SCAN", "starting_structure": "a calculated one from the Materials Project"}, "ground_state": {"method": "r²SCAN", "program": "our DFT code", "energy_above_hull_meV_per_atom": 12, "magnetic_order": "antiferromagnetic"}, "notes_on_the_results": {"notes": ["Within 1.5 eV of the Fermi level the density of states, per eV and atom and averaged over about 0.1 eV, is highest (1.41) at −1.25 eV. Within 1.5 eV of the Fermi level it is lowest (0.44) at +0.60 eV."]}, "run_times": {"this_property": ["Our DFT code, r²SCAN single point with density of states (20 atoms, 324 k-points, 2,023-point k-mesh for the density of states, spin-polarised): 9.0 min on 16 vCPUs (AMD EPYC)."]}}